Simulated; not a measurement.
{"formula": "BaNpO3", "space_group": "Pm-3m", "property": "electronic permittivity and Born charges", "method": {"name": "HSE06 perturbation theory, with the ions held, on the structure from r²SCAN, in its magnetic order and averaged over that order's domains", "program": "dft", "known_error": "In our tests of HSE06 on 15 magnetic insulators, beside four in which it gave no value or didn't finish, the electronic permittivity was typically 6% from the measured one, and no crystal's mean error was much over 10%, except in two compounds of Eu, whose values were 20 and 51% too high."}, "notes": ["The indices and the reflectance, at normal incidence, hold well below the gap and above the vibrations, and the polarisability is by Clausius and Mossotti's relation.", "Tensors have x along a and y in the plane of a and b, and a Born tensor is that of the atom at its site's listed position, with a row for each direction of the field.", "The structure's stability wasn't tested in HSE06.", "The values leave out spin–orbit coupling.", "The remaining notes are on the crystal's structure and ground state.", "A real form can lie above another if it is made at high pressure or temperature. DFT can also misrank two forms, as r²SCAN puts rutile above anatase, and hcp Co above bcc.", "A partly filled 5f shell has several states in r²SCAN, and a calculation can end in one that is up to 0.1 eV per atom above the lowest, with another gap and another ranking of the magnetic orders.", "The ground state's moments on neptunium are the spins alone, without the orbital moments that spin–orbit coupling brings. The real moments on neptunium, and their order, may be quite different, or they may vanish.", "r²SCAN puts the filled 5f levels of neptunium too high and the empty ones too low, so the real gap may be much wider than r²SCAN's, as it was by 1.5 to 2 eV in our tests of three dioxides.", "With spin–orbit coupling a gap in r²SCAN is usually too narrow, so it needn't be nearer the real one than the gap without.", "r²SCAN can choose the wrong magnetic order, or give one to a crystal that really has none."], "caution": "Some of these results are doubtful; see the notes after them.", "structure": {"cell": {"a": 4.434}, "sites": [["Ba", "1a", 0, 0, 0], ["Np", "1b", 0.5, 0.5, 0.5], ["O", "3c", 0, 0.5, 0.5]], "relaxed_in": "r²SCAN", "starting_structure": "a calculated one from the Materials Project"}, "values": {"electronic_permittivity": 4.34, "refractive_index": 2.08, "principal_refractive_indices": [2.082, 2.082, 2.082], "birefringence": 0.0, "reflectance_below_the_gap": 0.123, "electronic_polarisability_Å3_per_formula_unit": 11.0, "electronic_permittivity_tensor": [[4.34, 0, 0], [0, 4.34, 0], [0, 0, 4.34]], "born_charges_e": [{"site": "Ba", "mean": 2.72}, {"site": "Np", "mean": 5.43}, {"site": "O", "mean": -2.72, "tensor": [[-4.88, 0, 0], [0, -1.63, 0], [0, 0, -1.63]]}]}, "ground_state": {"method": "r²SCAN", "program": "dft", "energy_above_hull_meV_per_atom": 44, "magnetic_order": "antiferromagnetic", "kind_of_order_is_decided_in_this_method": false}, "notes_on_the_results": {"notes": ["Where the gap without exact exchange is narrow or closed, as it is here, HSE06's electronic permittivity can be far off.", "The remaining notes are on the crystal's structure and ground state.", "The crystal lies 44 meV per atom above another structure of this formula, one built by analogy with a form of BaPuO₃, in space group Pnma.", "The magnetic order is undecided, since the states that were compared may fill their orbitals differently.", "Against the structure on which the magnetic orders were first compared, the lowest one's relaxation strains the crystal by up to 1.7%."]}, "run_times": {"this_property": ["HSE06 single point (10 atoms, 50 k-points, spin-polarised): 8.0 min on 16 vCPUs (Intel Xeon).", "HSE06 DFPT permittivity and Born charges with their ground state, with its SCF unconverged (10 atoms, 50 k-points, spin-polarised): 31 s on 32 vCPUs (Intel Xeon).", "HSE06 DFPT permittivity and Born charges with their ground state (10 atoms, 50 k-points, spin-polarised): 14 min on 32 vCPUs (Intel Xeon).", "Together these used 9.9 vCPU-hours."]}}